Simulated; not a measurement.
{"formula": "ZnWO4", "space_group": "C2/c", "property": "refractive index and optical absorption", "method": {"name": "r²SCAN+rVV10 by independent particles, moved to HSE06's gap, without excitons, local fields, phonons or spin–orbit coupling", "program": "dft", "known_error": "In our tests on 54 crystals with direct gaps over 1.2 eV, it missed the refractive index measured below the gap by 3% on average, while Abbe numbers were about a quarter too high, and absorption near the edge was often only half the measured."}, "notes": ["Local fields would lower the index and the absorption most for light polarised perpendicular to its layers. In our tests on four layered semiconductors, that index less the one within the layers was 0.2 to 0.6 too high, so a large birefringence may be half the real one, and a small one many times too small or of the wrong sign. If p, d or f levels of W form a band edge, spin–orbit coupling mixes them, which can brighten a weak or forbidden transition, though not one that parity forbids, and can shrink the spread between polarisations.", "The onsets share the error of HSE06's gap. In our tests on 35 oxides of early transition metals to which it gave over 4 eV, HSE06's gap was always wider than the measured one, mostly an edge of absorption, by 1.0 eV on average.", "Coordinates of k are in the reciprocal axes of the conventional cell.", "The remaining notes are on the crystal's structure and ground state.", "In a wide-gap oxide of Ti, V, Nb, Ta, Mo or W, the gap in r²SCAN+rVV10 is typically 0 to 15% below the measured edge of absorption, by our tests."], "caution": "The crystal's structure or ground state is in some doubt; see the notes after the results.", "structure": {"cell": {"a": 6.424, "b": 12.383, "c": 4.757, "beta": 131.7}, "sites": [["Zn", "4e", 0, 0.119, 0.25], ["W", "4e", 0, 0.5914, 0.25], ["O", "8f", 0.2251, 0.4551, 0.2557], ["O", "8f", 0.2282, 0.3222, 0.7672]], "relaxed_in": "r²SCAN+rVV10", "starting_structure": "a calculated one from the Alexandria database"}, "values": {"refractive_index_at_long_wavelengths": 2.12, "electronic_permittivity": 4.5, "refractive_index_at_589_nm": 2.18, "refractive_index_at_589_nm_by_polarisation": {"along b": 2.05, "at 52° from c": 2.16, "at 11° from a": 2.31}, "birefringence_at_long_wavelengths": 0.235, "birefringence_at_589_nm": 0.259, "abbe_number": 29, "onset_of_direct_absorption_at_1_per_μm_eV": 5.01, "onset_above_band_gap_eV": 0.3, "onset_of_direct_absorption_at_10_per_μm_eV": 5.14, "direct_absorption_at_589_nm_per_μm": 0, "efficiency_of_an_ideal_solar_cell_0.5_μm_thick_by_direct_absorption_percent": 0.0}, "measured": ["Measured on ZnWO4 (P2/c): refractive index 2.19 (single crystal, at 633 nm).", "Measured on ZnWO4 (P2/c): refractive index 2.2."], "ground_state": {"method": "r²SCAN+rVV10", "program": "dft", "energy_above_hull_meV_per_atom": 67, "magnetic_order": "none"}, "notes_on_the_results": {"notes": ["Every transition is moved up by 1.11 eV, which makes the least direct gap 5.00 eV, as in HSE06. The band gap in HSE06 is 4.70 eV, and without phonons nothing is absorbed between the two.", "The transition across r²SCAN+rVV10's least direct gap, at a point near k = (0.28, 0, −0.06), is weak: its Kane energy 2|p|²/m is 0.60 eV, as a mean over polarisations. The first transition at that point whose mean Kane energy is 1 eV or more lies 1.44 eV higher.", "Some polarisation reaches 1 per μm at 5.00 eV, and at 5.12 eV all of them do, a spread of 0.12 eV. The first polarisation lies at 10° from a and the last nearly perpendicular to the ab plane, 87° apart.", "Up to 12 eV, the mean ε₂, smoothed, has peaks of 8.5 at 6.2 eV and 4.4 at 11.0 eV.", "The remaining notes are on the crystal's structure and ground state.", "The crystal lies 67 meV per atom above another structure of this formula, a measured one (COD 1520641) in space group P2/c."]}, "run_times": {"this_property": ["HSE06 single point with band energies (12 atoms, 45 k-points, bands at 6 k-points): 17 s on 16 vCPUs (AMD EPYC).", "r²SCAN+rVV10 single point with independent-particle optics, 2 runs (12 atoms, 128 k-points): 19 s (1 k-point for the optics, 30 empty bands) and 2.6 min (43 empty bands) on 4 vCPUs (AMD EPYC).", "Together these used 16 vCPU-minutes."]}}